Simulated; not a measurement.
{"material": "amorphous Si₆₇B₂₁Al₁₂ oxide", "family": "silicate glasses and oxynitrides", "design": {"base": "Si", "second": "B", "second_percent": 21, "third": "Al", "third_percent": 12, "fourth": null, "fourth_percent": 0, "nitrogen": 0}, "nominal_atomic_percent": {"Al": 4.23, "B": 7.41, "O": 64.73, "Si": 23.63}, "method": "One cell of this glass, which learned potentials quenched from the melt and DFT then relaxed. One cell's values scatter about the glass's. Springs kept the hot anions from pairing. So fast a quench leaves more disorder than a real glass has, and the composition may really crystallise or unmix. VASP then calculated the cells in r²SCAN+rVV10 at one k-point, without spin. A cell counts as relaxed if no force is over 0.15 eV/Å. A learned potential proposes how the ions follow a strain or a field, and directions in which it slides are pinned. That can leave one cell's modulus a fifth too high. The moduli are Voigt's averages, an upper bound. Neighbours are counted within 1.32 times the cation's usual distance to its three nearest anions, and their means are over the cations. The mean bond length averages each kind of bond's median. The formation energy is from the elements' crystals and molecules, whose runs had their own cutoff and k-meshes, with no correction. The electrons' responses are plain r²SCAN's. The spectrum is of independent electrons on a finer mesh, with the empty bands raised by HSE06's shift. Tauc's line is fitted where α is 30,000 to 200,000 per cm, and no gap is given where it ends well below the cells' lowest transitions. The index is at 633 nm, from ε∞ in a finite field, with that spectrum's dispersion.", "check_against_measurements": {"summary": "Against measurements on dense films and bulk glasses of oxides and oxynitrides, this method's mean error, and its root-mean-square error in a change, were: density 1% low and 5% (45 cases); Young's modulus 18% low and 21% (29 cases); index 1% high and 3% (34 cases); dielectric constant κ 3% low and 37% (76 cases); Tauc gap 13% low and 23% (31 cases, and 1 with no value). Over amorphous materials of all sorts, they were 1% high and 2% for 50 bond lengths, and 1% high and 13% for 53 coordination numbers. No formation energy or thermal conductivity was compared.", "properties": {"density": {"bar": "met", "least_change_taken_as_resolved": "12%"}, "Young's modulus": {"bar": "missed, with an error in a change of 21% (23% among films), against a bar of 11% and 64% for predicting no change", "least_change_taken_as_resolved": "26%"}, "refractive index": {"bar": "missed, with an error in a change of 4.1% among films, against a bar of 3.5% and 19% for predicting no change", "least_change_taken_as_resolved": "7%"}, "dielectric constant κ": {"bar": "missed, with an error in a change of 37% (45% among films), against a bar of 15% and 90% for predicting no change", "least_change_taken_as_resolved": "57%"}, "Tauc gap": {"bar": "missed, with an error in a change of 23%, against a bar of 9% and 39% for predicting no change", "least_change_taken_as_resolved": "26%"}, "mean bond length": {"bar": "missed, with an error in a change of 2.7% among films, against a bar of 2% and 22% for predicting no change", "least_change_taken_as_resolved": "4%"}, "mean coordination number": {"bar": "missed, with an error in a change of 13% (15% among films), against a bar of 10% and 69% for predicting no change", "least_change_taken_as_resolved": "17%"}}}, "atoms_in_the_cell": {"Al": 5, "B": 7, "O": 66, "Si": 24}, "density_g_per_cm3": 2.129, "youngs_modulus_gpa": 60.253, "mean_coordination": 3.806, "mean_bond_length_angstrom": 1.593, "formation_energy_ev_per_atom": -2.916, "bulk_modulus_gpa": 33.612, "shear_modulus_gpa": 25.08, "failures": [], "structure_from_the_learned_potential": {"cubic_cell_side_angstrom": 11.508, "positions_angstrom": {"Al": [[7.374, 6.582, 10.561], [1.842, 2.521, 6.461], [1.153, 2.799, 9.018], [3.626, 0.829, 8.69], [2.578, 7.1, 7.231]], "B": [[2.243, 6.929, 4.566], [1.155, 6.72, 2.156], [1.093, 7.189, 11.345], [2.217, 5.218, 10.114], [5.377, 6.444, 6.702], [8.089, 10.795, 7.496], [9.29, 9.445, 2.465]], "O": [[8.84, 7.616, 7.581], [1.585, 7.46, 1.105], [7.225, 1.536, 9.679], [4.881, 10.563, 11.047], [6.367, 11.043, 2.466], [4.444, 8.103, 10.311], [0.588, 3.436, 7.441], [5.92, 1.966, 3.275], [3.177, 3.48, 5.902], [8.424, 8.098, 5.051], [9.569, 9.157, 10.124], [8.687, 6.046, 9.592], [2.038, 3.924, 9.929], [6.87, 4.184, 2.385], [10.524, 5.567, 7.721], [1.652, 7.075, 3.397], [7.314, 6.226, 0.724], [1.572, 5.759, 7.275], [8.929, 10.122, 6.653], [2.251, 1.747, 7.998], [6.015, 6.178, 9.565], [7.611, 10.156, 8.625], [9.281, 1.707, 11.411], [7.938, 10.982, 11.135], [6.166, 8.835, 3.839], [10.987, 3.485, 3.068], [1.327, 10.153, 6.676], [0.385, 1.581, 0.639], [4.659, 4.233, 3.804], [1.989, 4.121, 3.633], [0.338, 10.088, 9.031], [4.407, 7.04, 7.623], [11.256, 10.638, 11.467], [6.847, 2.972, 7.562], [7.173, 6.472, 3.441], [0.636, 11.152, 2.301], [5.18, 0.99, 7.965], [6.857, 1.535, 0.813], [4.382, 0.87, 1.402], [8.101, 5.175, 7.01], [9.239, 5.308, 2.251], [10.624, 3.864, 0.482], [3.169, 6.023, 4.991], [1.963, 7.871, 5.608], [6.937, 3.739, 5.03], [10.505, 8.844, 2.125], [2.332, 11.184, 0.312], [0.243, 5.749, 2.01], [3.742, 1.334, 10.349], [3.35, 5.821, 9.599], [8.076, 9.05, 2.042], [10.859, 8.374, 6.124], [9.612, 10.535, 3.281], [11.213, 2.339, 9.787], [7.706, 0.55, 7.248], [6.02, 7.248, 5.833], [5.528, 5.12, 6.803], [0.85, 2.221, 5.059], [0.588, 9.627, 4.222], [5.575, 8.773, 1.266], [2.98, 10.738, 8.673], [0.324, 8.097, 10.719], [0.048, 4.77, 5.314], [1.312, 5.984, 10.781], [6.978, 8.609, 10.6], [2.13, 8.296, 8.34]], "Si": [[6.676, 1.481, 8.145], [7.828, 1.112, 11.108], [9.261, 8.564, 6.362], [3.821, 0.264, 0.003], [6.53, 9.461, 2.396], [10.635, 4.586, 1.923], [0.734, 9.063, 5.684], [5.885, 0.999, 1.984], [8.093, 9.768, 10.101], [11.195, 10.096, 3.0], [0.824, 0.043, 0.751], [7.656, 5.582, 2.149], [10.747, 2.39, 11.307], [0.254, 4.948, 6.922], [9.022, 6.056, 8.03], [3.273, 4.383, 4.59], [6.964, 7.615, 4.543], [4.575, 6.782, 9.367], [0.557, 3.584, 4.258], [11.148, 9.491, 10.35], [6.885, 4.211, 6.58], [1.753, 9.852, 8.249], [6.107, 3.529, 3.644], [5.403, 9.056, 11.192]]}}, "structure_relaxed_by_dft": {"cubic_cell_side_angstrom": 11.482, "positions_angstrom": {"Al": [[7.355, 6.559, 10.536], [1.833, 2.492, 6.436], [1.135, 2.766, 8.985], [3.624, 0.828, 8.675], [2.565, 7.082, 7.215]], "B": [[2.25, 6.917, 4.558], [1.174, 6.712, 2.143], [1.104, 7.182, 11.307], [2.209, 5.185, 10.076], [5.356, 6.435, 6.68], [8.077, 10.789, 7.478], [9.271, 9.418, 2.443]], "O": [[8.824, 7.611, 7.587], [1.621, 7.444, 1.09], [7.213, 1.532, 9.676], [4.873, 10.538, 11.013], [6.359, 11.012, 2.45], [4.412, 8.062, 10.295], [0.585, 3.415, 7.414], [5.891, 1.951, 3.287], [3.167, 3.46, 5.887], [8.423, 8.066, 5.044], [9.532, 9.136, 10.101], [8.677, 6.017, 9.585], [2.003, 3.89, 9.908], [6.874, 4.159, 2.386], [10.494, 5.545, 7.696], [1.665, 7.048, 3.388], [7.266, 6.213, 0.724], [1.57, 5.736, 7.268], [8.909, 10.105, 6.637], [2.242, 1.724, 7.974], [6.011, 6.17, 9.519], [7.585, 10.155, 8.608], [9.259, 1.7, 11.422], [7.91, 10.951, 11.131], [6.165, 8.819, 3.836], [10.964, 3.485, 3.04], [1.341, 10.145, 6.665], [0.405, 1.597, 0.623], [4.663, 4.237, 3.795], [1.993, 4.121, 3.619], [0.331, 10.074, 9.012], [4.386, 7.03, 7.601], [11.206, 10.638, 11.435], [6.823, 2.997, 7.591], [7.155, 6.449, 3.44], [0.643, 11.136, 2.292], [5.178, 0.978, 7.953], [6.819, 1.544, 0.818], [4.354, 0.851, 1.41], [8.067, 5.195, 6.985], [9.221, 5.317, 2.231], [10.61, 3.87, 0.459], [3.175, 6.011, 4.996], [1.953, 7.85, 5.605], [6.926, 3.713, 5.035], [10.499, 8.822, 2.107], [2.316, 11.14, 0.286], [0.249, 5.753, 1.986], [3.735, 1.34, 10.33], [3.36, 5.759, 9.56], [8.058, 9.017, 2.018], [10.844, 8.359, 6.13], [9.588, 10.514, 3.267], [11.158, 2.31, 9.744], [7.709, 0.581, 7.238], [6.013, 7.242, 5.829], [5.492, 5.108, 6.767], [0.848, 2.205, 5.029], [0.587, 9.603, 4.213], [5.548, 8.741, 1.266], [2.98, 10.709, 8.679], [0.312, 8.093, 10.714], [0.054, 4.758, 5.292], [1.323, 5.992, 10.717], [6.946, 8.584, 10.567], [2.114, 8.271, 8.329]], "Si": [[6.669, 1.492, 8.139], [7.807, 1.107, 11.107], [9.243, 8.547, 6.357], [3.807, 0.256, 0.0], [6.515, 9.432, 2.385], [10.616, 4.594, 1.901], [0.741, 9.05, 5.679], [5.857, 0.993, 1.991], [8.056, 9.748, 10.081], [11.172, 10.079, 2.99], [0.82, 0.052, 0.741], [7.634, 5.57, 2.143], [10.719, 2.388, 11.275], [0.253, 4.929, 6.903], [8.999, 6.046, 8.019], [3.277, 4.374, 4.583], [6.957, 7.596, 4.541], [4.559, 6.75, 9.336], [0.559, 3.574, 4.233], [11.106, 9.475, 10.329], [6.861, 4.21, 6.576], [1.749, 9.83, 8.241], [6.104, 3.513, 3.644], [5.374, 9.023, 11.165]]}}, "run_times": ["melt and quench on the learned potential PET-MAD-S 1.6 (with VASP's single points, to correct its pressure), 6 runs (102 atoms): 3,004 to 6,319 s each on 4 vCPUs (AMD EPYC, Intel Xeon).", "r²SCAN+rVV10 relaxation in VASP, 6 runs (102 atoms): 223 to 921 s each on 16 vCPUs (AMD EPYC, Intel Xeon).", "r²SCAN response to a field in VASP, 4 runs (102 atoms): 682 to 1,760 s each on 16 vCPUs (AMD EPYC, Intel Xeon).", "r²SCAN+rVV10 force constants in VASP, 4 runs (102 atoms): 602 to 826 s each on 16 vCPUs (AMD EPYC).", "r²SCAN+rVV10 elastic constants in VASP, 6 runs (102 atoms): 654 to 1,047 s each on 16 vCPUs (AMD EPYC, Intel Xeon).", "HSE06 levels in VASP, 4 runs (102 atoms): 137 to 168 s each on 16 vCPUs (AMD EPYC, Intel Xeon).", "r²SCAN optical spectrum in VASP, 4 runs (102 atoms): 417 to 656 s each on 16 vCPUs (AMD EPYC, Intel Xeon).", "r²SCAN response to a field in VASP (again, by damped steps, as the Born charges had missed their sum rule), 3 runs (102 atoms): 944 to 2,363 s each on 16 vCPUs (AMD EPYC, Intel Xeon)."]}